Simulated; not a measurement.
{"formula": "SrGe2", "space_group": "P-3m1", "property": "relaxed structure and ground state", "method": {"name": "HSEsol", "program": "dft", "in_general": "The crystal is relaxed with density functional theory in a plane-wave PAW code, using HSEsol, a hybrid of PBEsol with a quarter of exact exchange at short range, with spin. DFT starts from a learned potential's guess (PET-MAD or PET-OMat) where that lies near the starting structure, and from the starting structure too where the guess goes far. A few collinear magnetic orders are tried wherever a moment survives, and the relaxation keeps the starting symmetry unless such an order lowers it. All this is at 0 K, for perfectly ordered crystals, without zero-point energy, spin–orbit coupling, a Hubbard U or long-range dispersion forces. Here r²SCAN relaxes each crystal first and searches its magnetic orders. HSEsol then relaxes it again on a coarser k-mesh, and its energy is corrected to the usual mesh by the change that r²SCAN shows between the two. In HSE06, where we tested it, that leaves an error of about 2 meV per atom in an insulator, and up to 20 in a metal. Where both functionals give a crystal no moments and a gap of over 0.15 eV, and r²SCAN shows that the coarser mesh displaces its structure, that is corrected in the same way.", "caveats": ["HSEsol keeps HSE06's screening length, which HSE06's authors chose partly by its agreement with 13 solids' measured band gaps."]}, "notes": ["HSEsol began from r²SCAN's result, and ran on a coarser k-mesh. Its energy is corrected to the usual mesh by the change that r²SCAN shows between the two, which in a metal leaves it uncertain by 5 to 20 meV per atom."], "values": {"volume_Å3_per_atom": 24.61, "density_g_per_cm3": 5.24, "formation_energy_eV_per_atom": -0.541, "band_gap_eV": 0.0, "magnetic_order": "none"}, "structure": {"cell": {"a": 4.079, "c": 5.124}, "sites": [["Sr", "1a", 0, 0, 0], ["Ge", "2d", "1/3", "2/3", 0.4049]], "relaxed_in": "HSEsol", "starting_structure": "a measured one from the Crystallography Open Database", "before_relaxation": {"space_group": "P-3m1", "cell": {"a": 4.104, "c": 5.165}, "sites": [["Sr", "1a", 0, 0, 0], ["Ge", "2d", "1/3", "2/3", 0.406]]}}, "measured": ["Measured at an unlisted temperature: a = 4.104 Å and c = 5.165 Å (Zeitschrift für Naturforschung B 34, 524, 1979; COD 7221212). That crystal was made under high pressure. The relaxed volume is 2.0% smaller. In the measured cell, the relaxed fractional coordinates put every atom within 0.01 Å of its measured place."], "notes_on_the_results": {"notes": ["Relaxed SrGe₂: space group P-3m1, 3 atoms in the primitive cell, 24.61 Å³ per atom, 5.24 g/cm³", "Neighbours: Sr has 6 Ge at 3.14 Å [octahedron, angles 81 to 99°]. Ge has 3 Ge at 2.55 Å and 3 Sr at 3.14 Å.", "Formation energy: −0.541 eV per atom, from fcc Sr (space group Fm-3m, ferromagnetic in the lowest state that our search found in HSEsol, unlike the real metal) and Ge (space group Fd-3m).", "Magnetism: no moments.", "r²SCAN had relaxed the crystal to 25.37 Å³ per atom.", "Band gap (HSEsol): none, or under 0.05 eV. The band edges aren't followed once the gap has closed, so how far the bands overlap or have crossed is unknown."]}, "run_times": {"this_calculation": ["r²SCAN single point, 5 runs (3 atoms): from 3 s (144 k-points, spin-polarised) to 15 s (3,328 k-points) on 4 vCPUs, summing to 29 s.", "r²SCAN relaxation, 2 runs (3 atoms): 4 s (288 k-points, 6 steps) and 5 s (486 k-points, 5 steps) on 4 vCPUs (AMD EPYC).", "r²SCAN relaxation (3 atoms, 3,328 k-points, 6 steps): 14 s on 16 vCPUs (AMD EPYC).", "HSEsol relaxation (3 atoms, 288 k-points, 4 steps): 62 s on 16 vCPUs (Intel Xeon).", "Together these used 23 vCPU-minutes."]}}